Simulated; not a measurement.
{"formula": "MgFe2Pd9", "space_group": "P4/mmm", "property": "magnetic moments under pressure", "method": {"name": "r²SCAN, from cells of slightly less and more volume with the shape and atoms relaxed, at 0 K", "program": "dft", "known_error": "In our tests of r²SCAN on three strongly magnetic metals, the net moment's fall with pressure was within 12% of the measured one in two of them, but three times too small in YFe₂, and in 29 crystals whose d ln m/d ln V was 1 or more, another meta-GGA found no magnetic order in half, and typically differed by a factor of two in the rest."}, "notes": ["The remaining notes are on the crystal's structure and ground state.", "r²SCAN puts the magnetic metals Cr, Fe and Co too low in energy beside many of their compounds, so one that has been made can seem unstable, most of all where that element is among its competing phases.", "r²SCAN can give a metal moments that are too large, or that the real one lacks, and can choose the wrong order."], "values": {"log_moment_slope_with_log_volume": 0.19, "hydrostatic_bulk_modulus_GPa": 168}, "structure": {"cell": {"a": 3.886, "c": 11.634}, "sites": [["Mg", "1a", 0, 0, 0], ["Fe", "2g", 0, 0, 0.3325], ["Pd", "1c", 0.5, 0.5, 0], ["Pd", "2e", 0, 0.5, 0.5], ["Pd", "2h", 0.5, 0.5, 0.3366], ["Pd", "4i", 0, 0.5, 0.1737]], "relaxed_in": "r²SCAN", "starting_structure": "a calculated one from the Alexandria database"}, "ground_state": {"method": "r²SCAN", "program": "dft", "energy_above_hull_meV_per_atom": 6, "magnetic_order": "ferromagnetic"}, "notes_on_the_results": {"notes": ["With 2% less and more volume (steps of 0.02 in ln V), and the shape and atoms relaxed, in the same magnetic order, the pressure changes by +3.53 and −3.17 GPa, which is a bulk modulus of 168 GPa. Each 1% of volume changes a by 0.33% and c by 0.33%.", "The integral of the spin density's size, which is 0.86 μB per atom, changes by −0.42% when squeezed and by +0.34% when stretched, so d ln m/d ln V is 0.19. The net moment changes by −0.030 and +0.025 μB per formula unit."]}, "run_times": {"this_property": ["r²SCAN relaxation in a fixed cell, 7 runs (12 atoms, 486 k-points, spin-polarised): from 17 s (3 steps) to 66 s (2 steps) on 16 vCPUs, summing to 4.1 min."]}}